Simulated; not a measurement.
{"formula": "Sb2(SO4)3", "space_group": "R-3", "property": "phonon spectrum", "method": {"name": "harmonic phonons by finite displacements in r²SCAN", "program": "Our DFT code for the forces and phonopy 4.13 for the interpolation, with our own scripts for the force constants and sums", "known_error": "In our tests of r²SCAN, 11 of 136 crystals with a measured structure had an imaginary mode, and in 7 crystals whose lowest mode was at 20i to 73i cm⁻¹, VASP's lay within 9 cm⁻¹ of it."}, "notes": ["The LO–TO splitting is from Born charges and ε∞ found by perturbation theory in our DFT code with r²SCAN.", "The optical frequencies at Γ are without the shift of the longitudinal modes.", "The zone's boundary is listed only where a wave doubles the cell.", "A negative frequency is an imaginary one.", "Wavevectors q are in the reciprocal axes of the conventional cell.", "The values leave out spin–orbit coupling.", "The remaining notes are on the crystal's structure and ground state.", "The gap in r²SCAN is typically 20 to 30% too narrow, by our tests.", "With spin–orbit coupling a gap in r²SCAN is usually too narrow, so it needn't be nearer the real one than the gap without."], "caution": "Some of these results are doubtful; see the notes after them.", "values": {"has_imaginary_modes": null, "highest_frequency_cm-1": 1276, "optical_frequencies_at_gamma_cm-1": [34, 34, 62, 62, 65, 67, 67, 68, 71, 71, 93, 93, 102, 113, 113, 113, 115, 128, 130, 130, 130, 130, 142, 145, 145, 157, 157, 165, 165, 173, 182, 192, 196, 196, 204, 204, 208, 227, 240, 240, 250, 254, 254, 273, 285, 416, 416, 419, 419, 422, 425, 425, 431, 437, 439, 443, 443, 574, 574, 574, 579, 581, 581, 596, 596, 603, 603, 609, 612, 621, 624, 624, 629, 629, 634, 919, 919, 919, 919, 972, 976, 976, 982, 982, 988, 1020, 1024, 1111, 1111, 1119, 1119, 1120, 1211, 1211, 1214, 1220, 1220, 1249, 1265], "highest_longitudinal_frequency_at_gamma_cm-1": 1275, "frequencies_at_zone_boundary_cm-1": {"q = (1/2, 0, 1/2)": [-13, 12, 30, 33, 42, 45, 55, 62, 65, 65, 74, 75, 78, 79, 91, 102, 102, 110, 112, 123, 129, 133, 135, 138, 143, 144, 150, 150, 158, 166, 168, 170, 178, 184, 196, 196, 202, 203, 209, 214, 237, 240, 243, 252, 265, 272, 276, 279, 417, 419, 420, 421, 424, 426, 427, 428, 434, 434, 442, 442, 575, 575, 577, 579, 583, 583, 598, 598, 603, 605, 608, 609, 622, 622, 628, 628, 631, 631, 916, 918, 921, 922, 969, 973, 981, 981, 996, 997, 1025, 1035, 1119, 1119, 1122, 1126, 1161, 1162, 1210, 1214, 1243, 1254, 1259, 1274], "q = (0, 1/2, 1)": [22, 24, 37, 40, 41, 44, 53, 57, 59, 62, 71, 79, 82, 89, 93, 98, 103, 112, 115, 116, 123, 125, 137, 140, 143, 144, 147, 155, 160, 164, 167, 167, 182, 184, 191, 196, 199, 202, 205, 206, 226, 228, 238, 253, 266, 273, 277, 282, 417, 419, 420, 421, 425, 428, 429, 431, 433, 436, 436, 442, 574, 576, 577, 580, 581, 581, 598, 600, 600, 604, 609, 610, 623, 626, 626, 627, 629, 630, 916, 916, 920, 922, 969, 970, 973, 980, 992, 996, 1036, 1040, 1114, 1119, 1136, 1144, 1147, 1154, 1211, 1213, 1244, 1244, 1260, 1273], "q = (0, 0, 3/2)": [33, 33, 33, 33, 34, 34, 47, 47, 62, 62, 89, 89, 91, 92, 92, 98, 109, 109, 117, 117, 117, 128, 132, 139, 146, 146, 147, 147, 159, 159, 164, 164, 177, 181, 197, 201, 201, 201, 202, 202, 239, 239, 243, 249, 249, 270, 281, 292, 418, 418, 419, 419, 426, 431, 431, 432, 435, 435, 435, 439, 576, 576, 577, 577, 580, 580, 599, 599, 603, 603, 609, 613, 625, 625, 626, 626, 628, 629, 917, 917, 920, 920, 972, 974, 974, 982, 982, 993, 1057, 1072, 1115, 1115, 1116, 1116, 1175, 1202, 1213, 1213, 1218, 1218, 1256, 1270]}, "dispersion_cm-1": {"(ζ, 0, 0)": {"ζ = 0": [0, 0, 0, 34, 44, 62, 62, 65, 67, 68, 71, 71, 75, 93, 93, 102, 113, 113, 114, 115, "…", 1214, 1220, 1220, 1249, 1265, 1275], "ζ = 3/8*": [-10, 15, 26, 33, 42, 47, 56, 60, 65, 69, 71, 76, 79, 84, 88, "…", 1214, 1241, 1254, 1259, 1276], "ζ = 3/4*": [-6, 20, 31, 35, 40, 44, 54, 56, 62, 67, 71, 76, 88, 90, 96, "…", 1216, 1233, 1241, 1255, 1272], "ζ = 3/2": [22, 24, 37, 40, 41, 44, 53, 57, 59, 62, 71, 79, 82, 89, 93, "…", 1213, 1244, 1244, 1260, 1273]}, "(ζ, ζ, 0)": {"ζ = 0": [0, 0, 0, 34, 44, 62, 62, 65, 67, 68, 71, 71, 75, 93, 93, 102, 113, 113, 114, 115, "…", 1214, 1220, 1220, 1249, 1265, 1275], "ζ = 1/6*": [-10, 19, 27, 31, 37, 49, 58, 61, 64, 68, 74, 77, 82, 83, 85, "…", 1215, 1239, 1254, 1261, 1276], "ζ = 1/3*": [22, 25, 31, 44, 45, 49, 51, 52, 63, 64, 65, 76, 79, 89, 91, "…", 1210, 1246, 1253, 1258, 1274], "ζ = 1/2": [22, 24, 37, 40, 41, 44, 53, 57, 59, 62, 71, 79, 82, 89, 93, "…", 1213, 1244, 1244, 1260, 1273]}, "(0, 0, ζ)": {"ζ = 0": [0, 0, 0, 34, 34, 62, 62, 65, 67, 67, 71, 71, 87, 93, 93, 102, 113, 113, 113, 115, 129, 130, 130, 130, 130, "…", 1211, 1211, 1220, 1220, 1220, 1250, 1265], "ζ = 5/8*": [-16, 11, 11, 32, 32, 56, 59, 59, 67, 67, 74, 74, 83, 94, 94, 106, 110, 110, 111, 121, 125, 125, 131, "…", 1212, 1212, 1214, 1219, 1219, 1251, 1269], "ζ = 3/4": [17, 17, 21, 33, 33, 54, 57, 57, 66, 66, 76, 76, 84, 95, 95, 105, 109, 109, 113, 123, 125, 125, 129, "…", 1161, 1212, 1212, 1212, 1219, 1219, 1252, 1269], "ζ = 3/2": [33, 33, 33, 33, 34, 34, 47, 47, 62, 62, 89, 89, 91, 92, 92, 98, 109, 109, 117, 117, 117, 128, 132, "…", 1202, 1213, 1213, 1218, 1218, 1256, 1270]}}, "density_of_states": {"bin_width_cm-1": 100, "percent_of_modes": [15, 20, 11, 0, 12, 8, 10, 0, 0, 10, 2, 6, 6], "percent_imaginary": 0.4}, "mean_frequency_cm-1": null, "zero_point_energy_meV_per_atom": null, "vibrational_entropy_J_per_K_mol_atoms": null, "isochoric_heat_capacity_J_per_K_mol_atoms": null}, "structure": {"cell": {"a": 9.461, "c": 20.737}, "sites": [["Sb", "6c", 0, 0, 0.1295], ["Sb", "6c", 0, 0, 0.3618], ["S", "18f", -0.0092, 0.251, 0.7496], ["O", "18f", -0.0081, 0.8162, 0.187], ["O", "18f", 0.0109, 0.2496, 0.0857], ["O", "18f", 0.0355, 0.5137, 0.0687], ["O", "18f", 0.0713, 0.1968, 0.6996]], "relaxed_in": "r²SCAN", "starting_structure": "a calculated one from the Materials Project"}, "ground_state": {"method": "r²SCAN", "program": "our DFT code", "energy_above_hull_meV_per_atom": 21, "magnetic_order": "none"}, "notes_on_the_results": {"notes": ["The force constants are from frozen waves at 4 distinct wavevectors, on a superlattice that is at least 17 Å across. One more wave was calculated, where the interpolation was imaginary. 2 further waves were calculated apart, and the interpolation doesn't use them.", "It isn't settled whether any mode is imaginary. The lowest calculated mode is 13i cm⁻¹ at q = (1/2, 0, 1/2). That mode's stiffness is within the calculation's noise of zero. It has 55% of its kinetic energy on O, 24% on Sb and 21% on S. O moves furthest.", "The sums over the modes don't count as values, since they need every mode to be real, which is in doubt. With every imaginary mode, which is 0.4% of all, taken as a real one of the same size, the sums over the zone give a mean frequency of 477 cm⁻¹, a zero-point energy of 88.7 meV per atom, and at 298 K an entropy of 21.3 and a heat capacity of 16.5 J/(K·mol of atoms). The lowest gap in the spectrum runs from 214 to 226 cm⁻¹.", "The dispersion's lines are in the reciprocal axes of the conventional cell, and run from Γ up to the wave that doubles the primitive cell. A point with * is interpolated, which is least sure for the lowest branches, and can make a real mode imaginary. At ζ = 0 the longitudinal modes have their shift for that direction. A mode with * that lies below the lowest calculated one may be the interpolation's own error. Here the interpolation may well make the lowest modes too soft. Only the lowest and the highest modes are listed, and … stands for the rest.", "The remaining notes are on the crystal's structure and ground state.", "The crystal's relaxation moved far from the starting structure.", "The crystal lies 21 meV per atom above another structure of this formula, one from OQMD in space group P2_1/c."]}, "run_times": {"this_property": ["Our DFT code, r²SCAN single point, 2 runs (34 atoms): 18 s (32 k-points) and 48 s (36 k-points) on 4 vCPUs (AMD EPYC).", "Our DFT code, r²SCAN single point, 325 runs: from 11 s (34 atoms, 4×4×4 k-mesh) to 1.9 min (136 atoms, 16 k-points) on 16 vCPUs, summing to 3.3 h.", "Our DFT code, r²SCAN DFPT permittivity and Born charges with their ground state (34 atoms, 3×3×3 k-mesh, further k-points of its own for the field's response): 4 s on one H100 GPU.", "phonopy, phonon spectrum and thermal properties from given force constants (34 atoms): 16 s on 4 vCPUs (Intel Xeon).", "phonopy, phonon density of states from given force constants (34 atoms): 3 s on 4 vCPUs (AMD EPYC).", "phonopy, phonon dispersion from given force constants (34 atoms): 3 s on 4 vCPUs (AMD EPYC).", "Together these used 53 vCPU-hours and 4 s of an H100."]}}